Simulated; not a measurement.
{"formula": "Ga2Sn2S5", "space_group": "Pna2_1", "property": "relaxed structure and ground state", "method": {"name": "r²SCAN+D4", "program": "dft", "in_general": "The crystal is relaxed with density functional theory in a plane-wave PAW code, using r²SCAN+D4, with spin. That is r²SCAN, a meta-GGA functional, with the D4 correction for dispersion forces. DFT starts from a learned potential's guess (PET-MAD or PET-OMat) where that lies near the starting structure, and from the starting structure too where the guess goes far. A few collinear magnetic orders are tried wherever a moment survives, and the relaxation keeps the starting symmetry unless such an order lowers it. All this is at 0 K, for perfectly ordered crystals, without zero-point energy, spin–orbit coupling or a Hubbard U. D4 adds an attraction between pairs of atoms, whose strength goes by their elements, their numbers of neighbours and their estimated charges, and a term for triples. For many elements the pairs' strength can change abruptly with the number of neighbours, which put steps of up to 40 meV per atom in the energies of their measured crystals as we scaled the cells. Such steps turned up with Be, Na, Mg, K, Ca, Cr, Mn, Fe, Co, Ni, Rb, Sr, Tc, Ru, Pd, In, Sn, Cs, Ba, Eu, Re, Os, Tl and Pb, though seldom with some of them. Smaller ones, of up to about 7 meV per atom, also turned up with some of the other elements, most often Mo and W."}, "notes": ["The dispersion term of r²SCAN+D4 can change abruptly with an atom's number of neighbours. As we scaled measured crystals' cells, this put steps of up to 7 meV per atom in the energies of some with Sn. We didn't check this crystal or its elements' references for such a step. One could make its cell and energy wrong."], "values": {"volume_Å3_per_atom": 23.92, "density_g_per_cm3": 4.14, "formation_energy_eV_per_atom": -0.701, "band_gap_eV": 1.98, "least_direct_gap_eV": 2.05, "magnetic_order": "none"}, "structure": {"cell": {"a": 12.494, "b": 6.271, "c": 10.989}, "sites": [["Ga", "4a", 0.1806, 0.1544, 0], ["Ga", "4a", 0.2299, 0.6432, 0.1681], ["Sn", "4a", 0.0266, 0.4455, 0.5295], ["Sn", "4a", 0.0386, 0.0514, 0.2951], ["S", "4a", 0.0045, 0.1419, 0.059], ["S", "4a", 0.0582, 0.643, 0.2436], ["S", "4a", 0.1742, 0.9762, 0.8173], ["S", "4a", 0.2159, 0.4917, 0.6463], ["S", "4a", 0.2297, 0.4963, 0.981]], "relaxed_in": "r²SCAN+D4", "starting_structure": "a measured one from the Crystallography Open Database", "before_relaxation": {"space_group": "Pna2_1", "cell": {"a": 12.41, "b": 6.22, "c": 10.88}, "sites": [["Ga", "4a", 0.1804, 0.145, 0], ["Ga", "4a", 0.2321, 0.6374, 0.1695], ["Sn", "4a", 0.0212, 0.4455, 0.527], ["Sn", "4a", 0.0452, 0.0508, 0.3004], ["S", "4a", 0.0031, 0.138, 0.0578], ["S", "4a", 0.0595, 0.6377, 0.246], ["S", "4a", 0.1711, 0.964, 0.8156], ["S", "4a", 0.2142, 0.4879, 0.6471], ["S", "4a", 0.2271, 0.4934, 0.9778]]}}, "measured": ["Measured at an unlisted temperature: a = 12.410 Å, b = 6.220 Å and c = 10.880 Å (Acta Crystallographica C 39, 814, 1983; COD 2020143). The relaxed volume is 2.5% larger. In the measured cell, the relaxed fractional coordinates put every atom within 0.10 Å of its measured place."], "notes_on_the_results": {"notes": ["Relaxed Ga₂Sn₂S₅: space group Pna2_1, 36 atoms in the primitive cell, 23.92 Å³ per atom, 4.14 g/cm³", "Neighbours: Ga1 and Ga2 have 4 S at 2.24 to 2.30 Å [GaS₄ tetrahedron, angles 101 to 118°]. Sn1 and Sn2 have 4 S (3 at 2.63 to 2.71 and 1 at 3.19 to 3.27 Å) [SnS₄, all to one side, with angles of 74 to 159°; more S from 3.40 Å]. S1 has 1 Ga at 2.30 Å and 3 Sn (1 at 2.64, 1 at 2.69 and 1 at 3.19 Å). S2 has 1 Ga at 2.30 Å and 2 Sn at 2.63 and 2.64 Å. S3 and S4 have 2 Ga at 2.29 to 2.30 Å (109 to 113° apart) and 1 Sn at 2.67 to 2.71 Å. S5 has 2 Ga at 2.24 and 2.25 Å (108° apart) and 1 Sn at 3.27 Å. The shortest Sn–Sn distance is 3.57 Å, Ga–Sn 3.59 Å and Ga–Ga 3.63 Å.", "Formation energy: −0.701 eV per atom, from α-Ga (space group Cmce), grey Sn (space group Fd-3m) and orthorhombic S₈ (space group Fddd).", "Magnetism: no moments survive from a start with parallel spins.", "Band gap (r²SCAN+D4): 1.98 eV, indirect, from a point near k = (0, 0.2, 0) to a point near k = (0.5, 0.35, 0.11). At their nearest, the two edges' k-points lie 0.30 Å⁻¹ apart. The least direct gap is 2.05 eV, at a point near k = (0, 0.28, 0). Here k is in the reciprocal axes of the conventional cell."]}, "run_times": {"this_calculation": ["The learned potential PET-MAD, first guess at the structure, which DFT may not use (36 atoms): 17 s on 4 vCPUs (AMD EPYC).", "r²SCAN+D4 single point, 2 runs (36 atoms): 20 s (12 k-points, spin-polarised) and 29 s (54 k-points) on 16 vCPUs.", "r²SCAN+D4 relaxation (36 atoms, 12 k-points, 6 steps): 23 s on 16 vCPUs (AMD EPYC).", "r²SCAN+D4 single point with band energies, 4 runs (36 atoms, 12 k-points): from 16 s (bands at 15 k-points) to 57 s (bands at 35 k-points) on 16 vCPUs, summing to 2.2 min.", "Together these used 55 vCPU-minutes."]}}